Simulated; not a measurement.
{"formula": "Sc3Rh5B2", "space_group": "P4/mbm", "property": "electric field gradients and quadrupole couplings", "method": {"name": "r²SCAN", "program": "dft", "known_error": "In our tests on 74 crystals, 83 quadrupole couplings of various elements lay typically 10% from the measured ones, and within 25% four times in five, though small ones can be far off."}, "notes": ["The gradients are for atoms at rest. Vzz is the tensor's principal value of largest size. A coupling is the size of eQVzz/h, for the isotope's tabulated quadrupole moment Q (Stone, IAEA, INDC(NDS)-0833, 2021). A site's number counts its element's sites in the structure's order."], "structure": {"cell": {"a": 9.447, "c": 3.091}, "sites": [["Sc", "2a", 0, 0, 0], ["Sc", "4g", 0.1747, 0.6747, 0], ["Rh", "2c", 0, 0.5, 0.5], ["Rh", "8j", 0.0714, 0.2231, 0.5], ["B", "4g", 0.3772, 0.8772, 0]], "relaxed_in": "r²SCAN", "starting_structure": "a measured one from the Crystallography Open Database"}, "values": {"sites": {"Sc1": {"Vzz_1e21_V_per_m2": 0.22, "asymmetry": 0.0, "isotope": "45Sc", "quadrupole_coupling_size_MHz": 1.14, "highest_NQR_line_MHz": 0.245}, "Sc2": {"Vzz_1e21_V_per_m2": 1.76, "asymmetry": 0.31, "isotope": "45Sc", "quadrupole_coupling_size_MHz": 9.38, "highest_NQR_line_MHz": 1.99}, "Rh1": {"Vzz_1e21_V_per_m2": -8.97, "asymmetry": 0.21}, "Rh2": {"Vzz_1e21_V_per_m2": 3.49, "asymmetry": 0.21}, "B": {"Vzz_1e21_V_per_m2": 0.24, "asymmetry": 0.66, "Vzz_axis": "at right angles to c", "isotope": "11B", "quadrupole_coupling_size_MHz": 0.232, "highest_NQR_line_MHz": 0.124}}}, "ground_state": {"method": "r²SCAN", "program": "dft", "energy_above_hull_meV_per_atom": 0, "magnetic_order": "none"}, "notes_on_the_results": {"notes": ["By Löwdin's projections, B's p orbital along the axis of Vzz holds 0.87 electrons, and the two across it 0.87 each on average. These counts move charge from anions to cations, so they compare only between sites with like neighbours, and to about 0.03 electron. In our tests an imbalance of under 0.2 electron followed the gradient poorly.", "At Sc1, Sc2, Rh1 and Rh2, a coarser mesh of k-points may change the gradient by up to a quarter, or by 0.04 × 10²¹ V/m² where it is small."]}, "run_times": {"this_property": ["r²SCAN single point with electric field gradients, 2 runs (20 atoms): 14 s (324 k-points) and 16 s (650 k-points) on 16 vCPUs (AMD EPYC).", "r²SCAN single point (20 atoms, 324 k-points): 16 s on 16 vCPUs (AMD EPYC).", "Together these used 12 vCPU-minutes."]}}